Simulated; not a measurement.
{"formula": "KHgSb", "space_group": "P6_3/mmc", "property": "Bader charges", "method": {"name": "r²SCAN+rVV10, with Bader's analysis of the density", "program": "our DFT code", "known_error": "In our tests on over 100 crystals, our DFT code's and VASP's mean charges of an element differed by 0.01 e in the median, and by about 0.3 e at most, in perchlorates, where our DFT code's match a calculation with all the electrons."}, "notes": ["A Bader charge is not an oxidation state: in a salt it's usually smaller, and in an alloy it also counts how the atoms share the space.", "Our own script averages the atoms' charges, and gives any maximum of the density on a bond between two like atoms of a non-metal or metalloid to those atoms.", "Electrons between the atoms, as in an electride, count as an atom's unless the density has a maximum there.", "The values leave out spin–orbit coupling.", "The remaining notes are on the crystal's structure and ground state.", "The ground state's two gaps alone don't show whether spin–orbit coupling has inverted the bands."], "caution": "The crystal's structure or ground state is in some doubt; see the notes after the results.", "values": {"mean_charges_e": {"K": 0.79, "Hg": -0.3, "Sb": -0.49}, "mean_basin_volumes_Å3": {"K": 22.4, "Hg": 34.4, "Sb": 43.3}}, "structure": {"cell": {"a": 4.823, "c": 9.941}, "sites": [["K", "2a", 0, 0, 0], ["Hg", "2c", "1/3", "2/3", 0.25], ["Sb", "2d", "1/3", "2/3", 0.75]], "relaxed_in": "r²SCAN+rVV10", "starting_structure": "a calculated one from the Materials Project"}, "ground_state": {"method": "r²SCAN+rVV10", "program": "our DFT code", "energy_above_hull_meV_per_atom": 0, "magnetic_order": "none"}, "notes_on_the_results": {"notes": ["The remaining notes are on the crystal's structure and ground state.", "The ground state's bands, in r²SCAN+rVV10, touch or overlap only slightly, and that functional can close a real gap."]}, "run_times": {"this_property": ["Our DFT code, r²SCAN+rVV10 single point with Bader charges (6 atoms, 500 k-points): 13 s on 4 vCPUs (AMD EPYC)."]}}